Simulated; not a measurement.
{"formula": "SbAsO3", "space_group": "P2_1/c", "property": "point defect", "of": {"defect": "interstitial As"}, "method": {"name": "r²SCAN+rVV10 supercell at one k-point, searched from several starting structures in PBEsol, corrected for its size, and set against HSE06's band edges", "program": "VASP 6.6.1, with our DFT code for the band edges and the permittivity, and pydefect 0.10.1 for the correction", "known_error": "This sort of defect wasn't checked systematically, but donors' levels deeper than 0.1 eV were 0.4 eV from measured ones on average, and anion vacancies' 0.6 eV; formation energies were 0.5 eV off for Schottky and Frenkel pairs, nearly all in halides, and a like calculation of neutral oxygen vacancies was 0.8 eV off."}, "notes": ["Charges from +3 to −1 were calculated, in a supercell of 80 atoms whose images lie 10.2 Å apart. There, at one mean-value k-point, away from Γ, VASP relaxed 19 defect structures with PBEsol, and then, with r²SCAN+rVV10, the best at each charge that the defect held. A relaxation stops, often at its first step in the second functional, once it is predicted to gain under 4 meV more in the first or 8 meV in the second, and that gain is counted. One that runs out of steps may have up to 50 meV left. The size correction (after Kumagai and Oba) uses a static permittivity of 7.3 to 11.3 by axis.", "The remaining notes are on the crystal's structure and ground state.", "The gap in r²SCAN+rVV10 is typically 20 to 30% too narrow, by our tests."], "caution": "Some of these results are doubtful; see the notes after them.", "values": {"host_band_gap_eV": 4.5, "stable_charges": [3, 1, 0, -1], "further_charges_may_be_stable": true, "transition_levels": [{"charges": "+3/+1", "above_valence_band_eV": 1.79, "below_conduction_band_eV": 2.7}, {"charges": "+1/0", "above_valence_band_eV": 1.93, "below_conduction_band_eV": 2.57}, {"charges": "0/-1", "above_valence_band_eV": 2.85, "below_conduction_band_eV": 1.65}], "formation_energy_with_fermi_level_at_valence_band_top_eV": {"+3": -2.34, "+2": -0.2, "+1": 1.25, "0": 3.17, "-1": 6.02}, "formation_energy_with_fermi_level_in_mid_gap_eV": 3.17, "growth_for_these_energies": {"favours_the_defect": "most", "chemical_potentials_from_elements_at_0_K_eV": {"As": 0.0}, "in_equilibrium_with": ["elemental As"]}, "opposite_growth": {"chemical_potentials_from_elements_at_0_K_eV": {"As": -0.22}, "in_equilibrium_with": ["solid As₂O₃ from the Materials Project", "solid SbO₂ from the Materials Project"], "adds_to_formation_energy_eV": 0.22}, "unpaired_electrons": {"+3": 0, "+1": 0, "0": 1, "-1": 0}, "capture_of_a_carrier": {"charge_before": 3, "captures": "electron", "zero_phonon_line_eV": 2.36, "relaxation_energy_eV": 1.07, "mean_phonon_energy_meV": 22, "huang_rhys_factor": null, "classical_barrier_to_nonradiative_capture_eV": 0.39, "emission_peak_if_radiative_eV": 1.29, "emission_width_at_300_K_eV": 0.57}}, "structure": {"cell": {"a": 4.553, "b": 13, "c": 6.735, "beta": 127.26}, "sites": [["Sb", "4e", 0.1846, 0.1444, 0.1772], ["As", "4e", 0.2801, 0.094, 0.7442], ["O", "4e", 0.0162, 0.5935, 0.6658], ["O", "4e", 0.1369, 0.2102, 0.5687], ["O", "4e", 0.3452, 0.6396, 0.4526]], "relaxed_in": "r²SCAN+rVV10", "starting_structure": "a measured one from the Crystallography Open Database"}, "ground_state": {"method": "r²SCAN+rVV10", "program": "our DFT code", "energy_above_hull_meV_per_atom": 0, "magnetic_order": "none"}, "notes_on_the_results": {"notes": ["Aligned by the mean electrostatic potential, HSE06's valence-band top lies 0.44 eV below r²SCAN+rVV10's, and its conduction-band bottom 0.31 eV above r²SCAN+rVV10's, whose gap is 3.76 eV with the supercell's settings. These values leave out spin–orbit coupling, which narrows the ground state's gap by 0.03 eV. Unless it is said below, a deep level stays put while those edges move, so its depth changes by that edge's shift.", "The level (+3/+1) takes more than one electron at once (negative U), and there the charge +2 lies 0.34 eV higher.", "At a charge of +3, it has 3 O at 1.80 to 1.90 Å, and one Sb atom has moved 0.9 Å away from it. At a charge of +1, it has 2 O at 1.86 to 1.96 Å, and 2 O atoms have moved 0.7 to 0.8 Å away from it. At a charge of 0, with one unpaired electron and 57% of the atoms' spin on one As, it has 1 O at 1.84 Å, and one O atom has moved 1.3 Å away from it. At a charge of −1, it has 1 O at 1.83 Å, and one O atom has moved 0.8 Å off its site.", "At a charge of +3 the defect can capture an electron from the conduction-band bottom, which frees 2.36 eV. The atoms then move, by 17.8 amu^½ Å in mass-weighted distance, and give 1.07 eV to phonons, so the emission peaks at 1.29 eV. Of that relaxation, 0.14 eV is the correction for the cell's size, mostly for the ions' polarisation beyond it. The motion and its forces are only those within the cell. By the forces that set off that motion, the phonons' mean energy is 22 meV, and so the Huang–Rhys factor is 49. That makes the band 0.36 eV wide at half its height in the cold, and 0.57 eV at 300 K. The two states' parabolas cross 0.39 eV up, which is the classical barrier to capture without light. Any error in HSE06's gap passes into these energies. This capture is at the level (+3/+2), 2.14 eV above the valence-band top and 2.36 eV below the conduction-band bottom. That isn't among the levels above, since the state at a charge of +2 misses being stable by 0.34 eV where it comes nearest. In that state, with one unpaired electron and 54% of the atoms' spin on one As and one Sb, it has 2 O at 1.81 to 1.85 Å, and one Sb atom has moved 1.0 Å away from it. Stiff modes rule the phonons' mean energy, and far softer ones the atoms' motion, so that Huang–Rhys factor can't be trusted. The electron is taken from its band's edge, though by this method it first traps itself in this crystal, by 0.26 eV, which would lower the zero-phonon line by as much. In our tests in GaN, this method's emission peaks were 0.15 to 0.9 eV too low.", "The search stops at a charge of +3, though the defect has more electrons to lose. So a level may be missing, and the formation energy too high where the Fermi level is low.", "O₂ is taken as no richer than at 1000 K and 1 bar, and all else is at 0 K. With the Fermi level less than 0.78 eV above the valence-band top its energy is below zero, so it would form until it had pushed the Fermi level back.", "The size correction reaches 1.9 eV, so the energy at a charge of +3 is less sure. Each charge's spin was chosen at a k-point that splits degenerate levels, and in PBEsol unless another came close there, so a higher one may be the true one. Only its likeliest places were calculated, so a lower one may have been missed. Only the nearest neighbours are listed, so longer bonds may be left out. HSE06 often makes so wide a gap too narrow, by a few tenths of an eV or, in the widest, by over 2 eV, so levels may lie further from one edge or both than is given, and one just inside the true gap may be missed. The edges' error also passes into the formation energies of charged states, and of those with a shallow or localised carrier."]}, "run_times": {"this_property": ["Our DFT code, r²SCAN single point (20 atoms, 30 k-points): 13 s on 4 vCPUs (AMD EPYC).", "Our DFT code, r²SCAN single point (20 atoms, 112 k-points): 9 s on 16 vCPUs (AMD EPYC).", "Our DFT code, r²SCAN single point with band energies, 2 runs (20 atoms, 30 k-points): 9 s (bands at 48 k-points) and 10 s (bands at 83 k-points) on 16 vCPUs (AMD EPYC).", "Our DFT code, r²SCAN single point with band energies, 2 runs (20 atoms): 17 s (30 k-points, bands at 20 k-points) and 18 s (72 k-points, bands at 4 k-points) on 4 vCPUs (AMD EPYC).", "Our DFT code, HSE06 single point with band energies (20 atoms, 16 k-points, bands at 3 k-points): 73 s on 16 vCPUs (AMD EPYC).", "Our DFT code, r²SCAN DFPT Γ-point phonons, permittivity and Born charges with their ground state (20 atoms, 30 k-points, further k-points of its own for the field's response): 62 s on 16 vCPUs (AMD EPYC).", "pydefect, finite-size charge corrections, 23 runs: 2 to 3 s each on 4 vCPUs (AMD EPYC), summing to 51 s.", "Its runs, timed or not, include those on the perfect crystal, and any on an element, but not those behind its hull of competing phases."]}}